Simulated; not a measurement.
{"formula": "CeNi5Sn", "space_group": "P6_3/mmc", "property": "altermagnetism and spin splitting", "method": {"name": "r²SCAN", "program": "dft", "known_error": "Its classing of a given order agreed with a second analysis for all 137 antiferromagnets in our tests, so it is as sure as the calculated order and structure."}, "notes": ["The values leave out spin–orbit coupling.", "The remaining notes are on the crystal's structure and ground state.", "r²SCAN leaves the 4f electron of trivalent Ce at the Fermi level, which can make an insulator a metal. A partly filled 4f shell has several states in r²SCAN, and a calculation can end in one that is up to 0.1 eV per atom above the lowest."], "caution": "The crystal's structure or ground state is in some doubt; see the notes after the results.", "values": {"is_altermagnet": false, "largest_spin_moment_within_a_sphere_μB": 0.45, "best_other_order_less_best_altermagnet_meV_per_magnetic_atom": -2.3}, "structure": {"cell": {"a": 4.844, "c": 19.552}, "sites": [["Ce", "2a", 0, 0, 0], ["Ce", "2c", "1/3", "2/3", 0.25], ["Ni", "2b", 0, 0, 0.25], ["Ni", "2d", "1/3", "2/3", 0.75], ["Ni", "4f", "1/3", "2/3", 0.5431], ["Ni", "12k", 0.1663, 0.3326, 0.6462], ["Sn", "4f", "1/3", "2/3", 0.0878]], "relaxed_in": "r²SCAN", "starting_structure": "a measured one from the Crystallography Open Database"}, "ground_state": {"method": "r²SCAN", "program": "dft", "energy_above_hull_meV_per_atom": 0, "magnetic_order": "antiferromagnetic"}, "notes_on_the_results": {"notes": ["In the calculated order, spins are opposed in 2/3 of the Ce1–Ce1 pairs at 4.84 Å. An element's sites are numbered as they come in the structure. The real crystal's pattern can be another.", "It isn't an altermagnet, since a translation takes one spin's atoms to the other's, which makes the two spins' bands the same at every k-point. Of the orders that were searched, the best altermagnet lies within 4 meV per magnetic atom of it, which is too close to rank.", "The remaining notes are on the crystal's structure and ground state.", "DFT often gives a metal weak moments that the real one lacks, so this one's may not be real."]}}